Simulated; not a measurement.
{"film": "amorphous In–Ga–Zn oxide (In:Ga:Zn = 2:3:1)", "defect": "an oxygen vacancy", "method": "Plane-wave PAW DFT in VASP 6.6.1, with the potentials In_d, Ga_d_GW, Zn, O and H, at 450 eV, in a periodic amorphous cell of about 72 metal atoms, made self-consistent at the one k-point (¼, ¼, ¼). Each run begins with a rough one in PBEsol, which in a charged cell gives a BRMIX warning, as it starts from neutral atoms. Every run is a single point at a structure that r²SCAN relaxed in our DFT code, in a cell that a learned potential had quenched. A defect's structure is a minimum from a search about one site. It needn't be the lowest there, nor its charge the stable one. The cell has one defect for about 100 O, and a uniform background cancels any charge. Its O are matched to the perfect film's by the least movement, which also names any vacant site, and a distance from the defect is from the nearest of that site and its H. The O K edge is the absorption of X-rays by one O's 1s electron, in the dipole approximation, as the mean of three polarisations. The cell is made self-consistent, without spin, with a whole 1s electron or half of one taken from that O and from the cell, in the meta-GGA r²SCAN or LAK. With that density held, the empty levels are found at four special k-points. A line's energy is its level, plus the cost in total energy of the whole hole in the same functional, plus one constant for each method, which puts crystalline ZnO's highest peak at 537.6 eV, the median of seven published spectra, which span 1.1 eV. Lines are Gaussians, 1 eV wide at half height, and there are no vibrations or excitations of a second electron. Everything is for 528 to 548 eV. The edge is where the cross-section first reaches 0.25 Mb, the mean energy is weighted by it, and a peak is a maximum that stands out by 3% of the highest. An initial-state shift is the depth of r²SCAN's 1s level with no hole, less the mean in the perfect cell. For that, the levels of the half of the atoms that lie furthest from the defect are aligned with the perfect cell's. The O is the hydroxyl's, or at a vacancy the one within 4 Å whose level the vacancy changes most, up or down. It's compared with the O at the same site of the perfect film. A film's spectrum would be the mean over all its O. In, Ga and Zn count as bonded to O within 2.65, 2.35 and 2.5 Å, and to H within 2.45, 2.2 and 2.25, and H to O within 1.3.", "film's_making": "The film is modelled by 8 cubic, periodic and stoichiometric cells of 174 atoms, with no surface and no hydrogen of their own. A learned potential cooled each from a melt, at 10 K/ps from 1,900 to 700 K, at no pressure. r²SCAN relaxed the cells to zero pressure, though a cube keeps a shear stress of about 1 GPa, and aged them: it put a vacancy (neutral, and +2) or a proton at each O, or a hydride beside each metal atom, relaxed, undid that and relaxed again, and kept any form that was over 0.04 eV lower with no O–O or metal–metal bond. A wider search can still find lower ones. A sputtered or ALD film isn't made so, and its structure may differ.", "known_errors": "At three sites in r²SCAN with a whole hole, a 3×3×3 mesh in place of the four k-points changed the cross-section by 1% on average, and moved the edge and peaks by at most 0.1 eV, though a faint peak can come or go. No larger cell was tried, and no second code has repeated a spectrum.", "lab_check": "Six measured peaks of crystalline β-Ga₂O₃, In₂O₃ and Mg(OH)₂ were compared with our nearest ones. On the scale that we had fixed beforehand, from the highest peaks of ZnO and MgO, r²SCAN's with a whole hole were 1.0 eV off on average, or 30% of the peaks' spacing, which misses our bar of 15%. That matched different peaks of MgO, so after seeing the spectra we set the scale here on ZnO alone. On it the miss is 0.5 eV (15%) with a whole hole in either functional, which is no fresh test. Half a hole does as well on the oxides, but gives no separate first peak in the hydroxide. The heights weren't checked, and we found no measured spectrum of a film like these or of a defect.", "series": "O K edges: oxygen vacancies in amorphous In–Ga–Zn oxide (In:Ga:Zn = 2:3:1)", "cell": {"name": "cell 2, site 93", "atoms_with_no_defect": "In24 Ga36 Zn12 O102", "side_Å": 12.98, "film's_density_g/cm³": 5.81}, "charge": "0", "metals_about_the_vacant_site_in_the_perfect_film": "InGa2", "atoms_within_4_Å_of_the_defect_or_described_below,_by_their_numbers_in_this_cell,_xyz_in_Å": "the vacant site: 0.00 0.00 0.00; In 9: -0.47 1.29 -0.17; Ga 47: -0.15 -0.20 1.97; O 90: -0.12 0.36 -2.10; Ga 49: -0.87 -1.30 -1.94; O 110: -2.32 -1.20 -0.81; O 158: 1.21 -1.60 1.88; O 86: -1.82 0.94 1.98; O 130: -0.19 -2.81 -1.19; O 118: -2.43 1.83 -0.84; O 93: 1.11 0.89 2.84; O 98: 3.29 0.03 0.43; O 164: -0.22 3.19 1.03; Zn 66: -1.60 -3.08 0.21; O 138: 1.78 2.73 -1.23; Ga 26: 2.72 -0.50 2.13; In 17: 1.53 1.36 -2.85; Ga 40: -3.43 0.28 -0.91; Zn 61: 3.13 1.79 -0.12; O 171: 2.70 -2.49 -0.48; O 141: -1.01 -1.10 3.40; Zn 60: 1.18 2.73 2.34", "about_this_form": ["In r²SCAN this form's highest filled level lies 0.3 to 0.7 eV under the conduction edge. "], "O": "atom 138", "is": "the most changed O within 4 Å", "neighbours_(and_how_many_O_each_metal_has)": "Ga at 1.95 Å (5 O), Zn at 1.99 Å (4 O), In at 2.13 Å (6 O)", "from_the_defect_Å": 3.48, "in_the_perfect_film": "Zn at 2.00 Å (4 O), Ga at 2.05 Å (5 O), In at 2.15 Å (6 O), In at 2.32 Å (6 O)", "moved_from_there_Å": 0.17, "initial-state_shift_in_r²SCAN_eV": 0.12, "of_which_the_change_from_the_perfect_film_eV": -0.43, "absorption_in_the_perfect_film": {"cross-section_in_Mb_at_every_0.5_eV_from_528_eV": {"r²SCAN, whole hole": "0.00 0.00 0.00 0.00 0.00 0.00 0.02 0.06 0.17 0.37 0.66 1.08 1.44 1.48 1.33 1.04 0.80 0.70 0.63 0.56 0.49 0.46 0.52 0.61 0.57 0.47 0.37 0.32 0.32 0.32 0.31 0.27 0.24 0.25 0.29 0.32 0.36 0.41 0.45 0.43 0.39", "r²SCAN, half a hole": "0.00 0.00 0.00 0.00 0.00 0.01 0.04 0.10 0.22 0.36 0.58 0.89 1.19 1.52 1.58 1.33 1.13 1.01 0.88 0.76 0.65 0.64 0.74 0.79 0.75 0.59 0.46 0.41 0.39 0.39 0.35 0.30 0.29 0.32 0.34 0.36 0.42 0.49 0.49 0.45 0.43", "LAK, whole hole": "0.00 0.00 0.00 0.00 0.00 0.00 0.02 0.07 0.17 0.36 0.65 1.08 1.44 1.48 1.33 1.02 0.76 0.66 0.59 0.53 0.46 0.43 0.49 0.57 0.55 0.47 0.37 0.31 0.31 0.32 0.31 0.27 0.24 0.25 0.28 0.31 0.35 0.41 0.44 0.42 0.38"}, "peaks_in_eV_(and_Mb)": {"r²SCAN, whole hole": "534.3 (1.50), 539.6 (0.61), 547.0 (0.45)", "r²SCAN, half a hole": "534.8 (1.61), 539.5 (0.79), 546.7 (0.50)", "LAK, whole hole": "534.3 (1.50), 539.6 (0.58), 547.0 (0.44)"}, "edge_eV": {"r²SCAN, whole hole": 532.23, "r²SCAN, half a hole": 532.12, "LAK, whole hole": 532.24}, "mean_energy_eV": {"r²SCAN, whole hole": 538.18, "r²SCAN, half a hole": 538.37, "LAK, whole hole": 538.16}}, "absorption_with_the_defect": {"cross-section_in_Mb_at_every_0.5_eV_from_528_eV": {"r²SCAN, whole hole": "0.00 0.00 0.00 0.00 0.00 0.01 0.05 0.13 0.25 0.45 0.74 1.09 1.27 1.34 1.15 0.91 0.86 0.75 0.61 0.53 0.49 0.47 0.49 0.52 0.49 0.43 0.37 0.33 0.31 0.34 0.33 0.31 0.31 0.30 0.30 0.33 0.38 0.43 0.45 0.47 0.48", "r²SCAN, half a hole": "0.00 0.00 0.00 0.00 0.01 0.04 0.08 0.17 0.31 0.49 0.73 0.87 1.05 1.35 1.38 1.27 1.16 0.99 0.85 0.76 0.67 0.63 0.66 0.67 0.61 0.53 0.45 0.40 0.42 0.41 0.38 0.37 0.35 0.34 0.35 0.39 0.44 0.46 0.49 0.52 0.55", "LAK, whole hole": "0.00 0.00 0.00 0.00 0.00 0.01 0.06 0.13 0.24 0.44 0.74 1.08 1.26 1.34 1.14 0.90 0.82 0.71 0.58 0.51 0.46 0.45 0.46 0.48 0.47 0.42 0.37 0.33 0.31 0.33 0.33 0.31 0.30 0.29 0.30 0.33 0.38 0.42 0.44 0.45 0.47"}, "peaks_in_eV_(and_Mb)": {"r²SCAN, whole hole": "534.4 (1.35), 539.5 (0.52)", "r²SCAN, half a hole": "534.8 (1.40), 539.3 (0.67)", "LAK, whole hole": "534.4 (1.34)"}, "edge_eV": {"r²SCAN, whole hole": 531.99, "r²SCAN, half a hole": 531.81, "LAK, whole hole": 532.02}, "mean_energy_eV": {"r²SCAN, whole hole": 538.28, "r²SCAN, half a hole": 538.41, "LAK, whole hole": 538.27}}, "change_from_the_perfect_film_eV": {"edge": {"r²SCAN, whole hole": -0.24, "r²SCAN, half a hole": -0.31, "LAK, whole hole": -0.23}, "mean energy": {"r²SCAN, whole hole": 0.1, "r²SCAN, half a hole": 0.04, "LAK, whole hole": 0.11}}, "run_times": ["r²SCAN ground state, with core levels and field gradients, in VASP, 2 runs (173 to 174 atoms): 697 to 1,585 s each on 16 vCPUs (AMD EPYC, Intel Xeon).", "r²SCAN single point with a core hole, and its absorption at that density, in VASP, 2 runs (173 to 174 atoms): 1,804 to 2,714 s each on 16 vCPUs (AMD EPYC, Intel Xeon).", "r²SCAN single point with half a core hole, and its absorption at that density, in VASP, 2 runs (173 to 174 atoms): 3,004 to 3,360 s each on 16 vCPUs (AMD EPYC).", "LAK single point with a core hole, and its absorption at that density, in VASP, 2 runs (173 to 174 atoms): 2,067 to 2,352 s each on 16 vCPUs (Intel Xeon).", "LAK ground state, with core levels and field gradients, in VASP, 2 runs (173 to 174 atoms): 854 to 1,102 s each on 16 vCPUs (AMD EPYC, Intel Xeon)."]}